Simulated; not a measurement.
{"formula": "Cs2Ga2Sb2O7", "space_group": "P-3m1", "property": "orbital make-up of the electronic states", "method": {"name": "r²SCAN, with Löwdin's projections of the states", "program": "our DFT code", "known_error": "In our tests on 61 crystals, our DFT code and VASP agreed within 0.05 eV on a centre and 1 point on a share nine times in ten, but another choice of orbitals often changes a share by 10 to 60% of itself, and typically moves a centre by 0.1 eV, or by 0.3 for an early metal's d and 0.7 for a metal's p."}, "notes": ["Our DFT code projects the states on free atoms' orbitals, made orthogonal by Löwdin's method, and our own script averages over energy, so counts and shares are approximate.", "A shell's centre is the mean energy of the middle 80% of its filled states, over all its element's atoms, and its marks are the means around their 10% and 90% points. Its count includes its share of the bonds, so a formally empty shell has one too.", "What a shell has below the lowest energy that is counted, as in the 2s bands of N, O and F, is left out, so its count can be short.", "Energies are from the valence-band top, and states are counted down to −12 eV, or −17 for Cs 5p, Ga 4s and Sb 5s. A shell may have gaps between its marks, so its centre is a mean and needn't be a level. Weight in a distant band can pull a mark far out, and the centre too.", "The shares of the highest filled and the lowest empty state are means over any states that are degenerate with them. Those within 0.3 eV can differ, since a flatter band nearby can outweigh that state.", "The rest of the states lies in shells that aren't named, such as most elements' outer s, or in no orbital, as between the atoms. Most metals' empty p shells aren't projected on, so their neighbours' counts and shares take in part of that weight.", "The empty d shell of Cs isn't projected on, so the other atoms' shares take in part of that weight.", "These states are calculated without spin–orbit coupling, which would split Cs 5p and Sb 5p.", "The remaining notes are on the crystal's structure and ground state.", "The gap in r²SCAN is typically 20 to 30% too narrow, by our tests."], "structure": {"cell": {"a": 5.815, "c": 9.099}, "sites": [["Cs", "2d", "1/3", "2/3", 0.4043], ["Ga", "2c", 0, 0, 0.1958], ["Sb", "2d", "1/3", "2/3", 0.8468], ["O", "1a", 0, 0, 0], ["O", "6i", 0.1711, 0.8289, 0.7281]], "relaxed_in": "r²SCAN", "starting_structure": "a calculated one, made by putting other elements into a structure from the Materials Project or the Crystallography Open Database and relaxing it with the learned potential PET-OMat"}, "values": {"filled_shells": {"Cs 5p": {"electrons_per_atom": 5.9, "centre_eV": -6.54, "lower_mark_eV": -7.0, "upper_mark_eV": -5.6}, "Ga 4s": {"electrons_per_atom": 0.5, "centre_eV": -5.44, "lower_mark_eV": -7.7, "upper_mark_eV": -3.9}, "Ga 4p": {"electrons_per_atom": 0.8, "centre_eV": -3.07, "lower_mark_eV": -5.6, "upper_mark_eV": -1.6}, "Sb 5s": {"electrons_per_atom": 1.4, "centre_eV": -5.6, "lower_mark_eV": -7.9, "upper_mark_eV": -0.1}, "Sb 5p": {"electrons_per_atom": 1.6, "centre_eV": -2.57, "lower_mark_eV": -4.4, "upper_mark_eV": -0.1}, "O 2p": {"electrons_per_atom": 5.0, "centre_eV": -1.92, "lower_mark_eV": -5.1, "upper_mark_eV": -0.3}}, "shares_within_0.3_eV_of_the_valence_band_top_percent": {"O 2p": 75, "Sb 5p": 11, "Sb 5s": 10, "Ga 4p": 1, "the rest": 4}, "shares_within_0.3_eV_of_the_conduction_band_bottom_percent": {"Sb 5p": 55, "O 2p": 19, "Ga 4s": 4, "Ga 4p": 1, "the rest": 19}, "shares_of_the_highest_filled_state_percent": {"O 2p": 59, "Sb 5s": 19, "Sb 5p": 17, "Ga 4p": 1, "the rest": 4}, "shares_of_the_lowest_empty_state_percent": {"Sb 5p": 58, "O 2p": 18, "Ga 4s": 5, "the rest": 19}}, "ground_state": {"method": "r²SCAN", "program": "our DFT code", "energy_above_hull_meV_per_atom": 0, "magnetic_order": "none"}, "notes_on_the_results": {"notes": ["The highest energy at which Cs 5p holds most of the states is −6.00 eV, and the next band begins 0.35 eV above that."]}, "run_times": {"this_property": ["Our DFT code, r²SCAN single point with density of states (13 atoms, 75 k-points, 726-point k-mesh for the density of states): 8 s on 16 vCPUs (AMD EPYC)."]}}